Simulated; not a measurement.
{"formula": "La3Ni7Au2", "space_group": "R-3m", "property": "orbital make-up of the electronic states", "method": {"name": "r²SCAN, with Löwdin's projections of the states", "program": "our DFT code", "known_error": "In our tests on 61 crystals, our DFT code and VASP agreed within 0.05 eV on a centre and 1 point on a share nine times in ten, but another choice of orbitals often changes a share by 10 to 60% of itself, and typically moves a centre by 0.1 eV, or by 0.3 for an early metal's d and 0.7 for a metal's p."}, "notes": ["Our DFT code projects the states on free atoms' orbitals, made orthogonal by Löwdin's method, and our own script averages over energy, so counts and shares are approximate.", "A shell's centre is the mean energy of the middle 80% of its filled states, over all its element's atoms, and its marks are the means around their 10% and 90% points. Its count includes its share of the bonds, so a formally empty shell has one too.", "Energies are from the Fermi level, and states are counted down to −12 eV, or −17 for La 5d. A shell may have gaps between its marks, so its centre is a mean and needn't be a level. Weight in a distant band can pull a mark far out, and the centre too.", "Densities of states are of both spins, and are converged to about 5%, except beside narrow peaks and in dips. Those at the Fermi level are averaged over about 0.1 eV, so beside a steep edge they take in its tail.", "The rest of the states lies in shells that aren't named, such as most elements' outer s, or in no orbital, as between the atoms. Most metals' empty p shells aren't projected on, so their neighbours' counts and shares take in part of that weight.", "The d shell of La is wide enough to take in part of the neighbours' states, so its weight in the filled states and at the Fermi level can be too high.", "The f shell of La is empty in the free atom, so its count is mixed in from other states, and its weight in the filled states and at the Fermi level depends much on the projection.", "These states are calculated without spin–orbit coupling, which would split Au 5d."], "values": {"filled_shells": {"La 5d": {"electrons_per_atom": 2.5, "centre_eV": -2.78, "lower_mark_eV": -5.8, "upper_mark_eV": -0.8}, "La 4f": {"electrons_per_atom": 0.3, "centre_eV": -1.9, "lower_mark_eV": -4.4, "upper_mark_eV": -0.6}, "Ni 3d": {"electrons_per_atom": 8.9, "centre_eV": -1.67, "lower_mark_eV": -2.9, "upper_mark_eV": -0.7}, "Au 5d": {"electrons_per_atom": 9.5, "centre_eV": -5.35, "lower_mark_eV": -6.3, "upper_mark_eV": -3.2}}, "states_at_the_fermi_level_per_eV_per_atom": 0.59, "mean_states_per_eV_per_atom_in_ranges_from_the_fermi_level": {"−1.5 to 0 eV": 1.78, "−0.3 to 0 eV": 0.75, "0 to 0.3 eV": 0.5, "0 to 1.5 eV": 0.68}, "shares_at_the_fermi_level_percent": {"Ni 3d": 48, "La 5d": 21, "La 4f": 2, "Au 5d": 2, "the rest": 26}, "states_at_the_fermi_level_per_eV_per_atom_of_its_element": {"La 5d": 0.5, "La 4f": 0.059, "Ni 3d": 0.49, "Au 5d": 0.079}}, "structure": {"cell": {"a": 5.213, "c": 25.259}, "sites": [["La", "3a", 0, 0, 0], ["La", "6c", 0, 0, 0.1391], ["Ni", "3b", 0, 0, 0.5], ["Ni", "18h", 0.1653, 0.8347, 0.4197], ["Au", "6c", 0, 0, 0.3327]], "relaxed_in": "r²SCAN", "starting_structure": "a calculated one from the Alexandria database"}, "ground_state": {"method": "r²SCAN", "program": "our DFT code", "energy_above_hull_meV_per_atom": 111, "magnetic_order": "none"}, "notes_on_the_results": {"notes": ["Within 1.5 eV of the Fermi level the density of states, per eV and atom and averaged over about 0.1 eV, is highest (3.35) at −1.15 eV. It stays above half of that from −2.43 to −0.78 eV, which reaches beyond those 1.5 eV. Within 1.5 eV of the Fermi level it is lowest (0.47) at +0.20 eV."]}, "run_times": {"this_property": ["Our DFT code, r²SCAN single point with density of states (12 atoms, 8×8×8 k-mesh, 15×15×15 k-mesh for the density of states): 54 s on 16 vCPUs (Intel Xeon)."]}}